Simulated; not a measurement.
{"film": "amorphous In–Ga oxide (In:Ga = 1:5)", "defect": "one H in an oxygen vacancy", "method": "Plane-wave PAW DFT in VASP 6.6.1, with the potentials In_d, Ga_d_GW, Zn, O and H, at 450 eV, in a periodic amorphous cell of about 72 metal atoms, made self-consistent at the one k-point (¼, ¼, ¼). Each run begins with a rough one in PBEsol, which in a charged cell gives a BRMIX warning, as it starts from neutral atoms. Every run is a single point at a structure that r²SCAN relaxed in our DFT code, in a cell that a learned potential had quenched. A defect's structure is a minimum from a search about one site. It needn't be the lowest there, nor its charge the stable one. The cell has one defect for about 100 O, and a uniform background cancels any charge. Its O are matched to the perfect film's by the least movement, which also names any vacant site, and a distance from the defect is from the nearest of that site and its H. r²SCAN and LAK are meta-GGAs, and HSE06 is a screened hybrid. A quadrupole coupling, as NMR sees it, is C_Q = eQV_zz/h, where V_zz is the largest principal value in size of the electric field gradient at the nucleus, with the atoms at rest and no spin. η is that tensor's asymmetry, from 0 to 1, and near 1 the sign of C_Q means little. Q is 2.85783 for ²H, −25.58 for ¹⁷O, 772 for ¹¹⁵In, 107 for ⁷¹Ga and 122 for ⁶⁷Zn, in mb (Pyykkö, Mol. Phys. 116, 1328, 2018), the last good to 8%. The cores are frozen, so their polarisation is left out. The atoms described are any H, any hydroxyl's O, the nearest metal to any H on metal and, where electrons are trapped, the nearby metal or pair of metals whose spheres gain most s electrons in r²SCAN. Beside an H, those must also match the metals that hold the electrons in our DFT code. If that leaves no O or no metal, the most changed one is added, which is that within 4 Å whose 1s level the defect moves most, up or down. In, Ga and Zn count as bonded to O within 2.65, 2.35 and 2.5 Å, and to H within 2.45, 2.2 and 2.25, and H to O within 1.3.", "film's_making": "The film is modelled by 8 cubic, periodic and stoichiometric cells of 180 atoms, with no surface and no hydrogen of their own. A learned potential cooled each from a melt, at 10 K/ps from 1,900 to 700 K, at no pressure. r²SCAN relaxed the cells to zero pressure, though a cube keeps a shear stress of about 1 GPa, and aged them: it put a vacancy (neutral, and +2) or a proton at each O, or a hydride beside each metal atom, relaxed, undid that and relaxed again, and kept any form that was over 0.04 eV lower with no O–O or metal–metal bond. A wider search can still find lower ones. A sputtered or ALD film isn't made so, and its structure may differ.", "known_errors": "Against PySCF's r²SCAN with all electrons in 11 small molecules, the gradients at In, Ga and Zn were on average 10 to 12% too small with the usual potentials, and 2 to 4% with semicore ones, which free the next s and p shells. With either they were about 4% too small at O, and 3% too large at H. In four cells of amorphous InGaZnO₄, semicore potentials raised In's by 10%, Ga's by 9% and Zn's by 4%. No value here is corrected for that. In five defects' cells with the usual potentials, a cutoff of 600 eV or four k-points moved an element's in r²SCAN by under 1% on average. No larger cell was tried, and no second code has repeated a film.", "lab_check": "Against seven measured couplings of Zn, Ga and O in crystalline oxides and hydroxides, r²SCAN's median miss was 20%, which misses our bar of 15%, LAK's 20% and HSE06's 18%. r²SCAN's were 20 to 26% too small at three Ga, 43% at the one Zn, and up to 17% too large at three O. With semicore potentials, which we tried afterwards, its median miss was 18%. We found none at In or H, or in a film.", "series": "Quadrupole couplings: single H atoms in oxygen vacancies in amorphous In–Ga oxide (In:Ga = 1:5)", "cell": {"name": "cell 8, site 99", "atoms_with_no_defect": "In12 Ga60 O108", "side_Å": 12.98, "film's_density_g/cm³": 5.5}, "charge": "+1", "hydrogen_is": "H on metal", "metals_about_the_vacant_site_in_the_perfect_film": "InGa2", "atoms_within_4_Å_of_the_defect_or_described_below,_by_their_numbers_in_this_cell,_xyz_in_Å": "the vacant site: -0.10 0.83 -0.30; H 179: 0.00 0.00 0.00; Ga 41: -0.27 0.64 1.39; O 89: -0.74 2.37 0.90; In 5: -1.31 2.53 -1.06; O 132: 0.13 1.95 -2.44; O 178: 1.39 -1.32 -1.59; O 74: -2.40 -0.78 0.35; Ga 58: 2.28 -1.40 0.01; O 176: 1.18 -1.98 1.44; Ga 66: -1.95 -1.34 -1.38; Ga 26: 0.76 0.12 -2.84; O 120: 1.27 0.57 2.43; O 108: -0.98 -0.57 -2.71; O 111: -1.54 0.64 2.77; O 136: 3.30 0.13 0.21; O 165: -3.13 1.57 -1.47; O 102: -1.11 -2.95 -1.23; O 72: 2.45 3.18 -1.14; Ga 23: 0.53 -2.88 -2.08; Ga 53: 1.78 2.66 -2.76; O 151: 2.50 0.91 -2.84; Ga 68: 3.56 1.82 -0.57; Ga 38: 1.59 -1.19 3.29; Ga 12: -3.91 0.21 -0.35; Ga 13: -0.59 3.96 2.03; Ga 59: -2.87 -2.14 1.65", "about_this_form": ["The film doesn't go back once this defect is undone, so its changes include a lasting rearrangement."], "nuclei": [{"nucleus": "²H of atom 179", "is": "an H on metal", "neighbours_(and_how_many_O_each_metal_has)": "Ga at 1.55 Å (3 O); nearest O at 2.49 and 2.55 Å", "C_Q_MHz": {"r²SCAN": 0.076, "LAK": 0.079, "HSE06": 0.076}, "η": {"r²SCAN": 0.07, "LAK": 0.08, "HSE06": 0.07}}, {"nucleus": "¹⁷O of atom 132", "is": "the most changed O within 4 Å", "neighbours_(and_how_many_O_each_metal_has)": "Ga at 1.83 Å (4 O), Ga at 1.97 Å (5 O), In at 2.07 Å (4 O)", "from_the_defect_Å": 2.43, "in_the_perfect_film": "Ga at 1.80 Å (4 O), Ga at 2.04 Å (5 O), In at 2.18 Å (5 O)", "moved_from_there_Å": 0.29, "in_the_perfect_film_in_r²SCAN": {"C_Q_MHz": 3.99, "η": 0.9}, "C_Q_MHz": {"r²SCAN": 5.67, "LAK": 5.31, "HSE06": 5.87}, "η": {"r²SCAN": 0.58, "LAK": 0.56, "HSE06": 0.6}}, {"nucleus": "⁷¹Ga of atom 41", "is": "the nearest metal to an H on metal", "neighbours": "O at 1.86, 1.86 and 1.87 Å; H at 1.55 Å; nearest metal Ga at 3.23 Å", "from_the_defect_Å": 1.55, "in_the_perfect_film": "O at 1.86, 1.87, 1.87 and 1.88 Å; nearest metal In at 3.19 Å", "moved_from_there_Å": 0.47, "in_the_perfect_film_in_r²SCAN": {"C_Q_MHz": 17.1, "η": 0.86}, "C_Q_MHz": {"r²SCAN": -28.1, "LAK": -28.0, "HSE06": -28.8}, "η": {"r²SCAN": 0.94, "LAK": 0.94, "HSE06": 0.94}}], "other_atoms_within_4_Å": {"columns": "the atom (and its neighbours), its distance from the defect in Å, C_Q in MHz in the perfect film in r²SCAN, the same here in r²SCAN, LAK and HSE06, and η here in r²SCAN", "rows": ["O 89 (InGa2, was Ga3) 2.06 3.09 5.60 5.19 5.84 0.57", "In 5 (4 O, was 5 O) 2.22 235 138 137 145 0.25", "O 178 (Ga3) 2.49 5.61 6.11 5.75 6.31 0.31", "O 74 (Ga3) 2.55 3.26 4.63 4.49 4.72 0.54", "Ga 58 (4 O) 2.67 13.6 13.8 13.9 14.2 0.48", "O 176 (Ga3) 2.72 4.44 5.40 5.16 5.48 0.66", "Ga 66 (4 O) 2.74 22.4 24.7 24.7 25.4 0.36", "Ga 26 (5 O) 2.77 9.4 -25.6 -25.9 -26.4 0.69", "O 120 (InGa2) 2.80 3.81 2.58 2.41 2.69 0.48", "O 108 (Ga3) 2.92 5.52 4.89 4.63 5.01 0.81", "O 111 (Ga3) 3.23 5.13 6.10 5.79 6.30 0.41", "O 136 (InGa2) 3.31 5.00 5.11 4.81 5.29 0.91", "O 165 (InGa2) 3.33 5.98 6.10 5.69 6.33 0.04", "O 102 (Ga3) 3.39 5.92 5.62 5.19 5.86 0.21", "O 72 (InGa2) 3.57 5.40 5.56 5.15 5.80 0.31", "Ga 23 (4 O) 3.59 6.1 -9.6 -9.6 -10.1 0.82", "Ga 53 (4 O) 3.60 -26.7 -21.9 -21.8 -22.7 0.81", "O 151 (Ga3, was Ga4) 3.64 -2.84 4.17 3.92 4.38 0.87", "Ga 68 (4 O, was 5 O) 3.80 13.5 20.1 20.1 20.6 0.23", "Ga 38 (6 O) 3.85 -14.3 -16.3 -16.5 -16.9 0.96", "Ga 12 (5 O) 3.86 -13.1 10.3 10.4 10.8 0.92", "Ga 13 (5 O) 3.93 11.5 17.1 17.1 17.4 0.74", "Ga 59 (4 O, was 5 O) 3.94 -13.9 19.7 19.8 20.5 0.82"]}, "run_times": ["r²SCAN ground state, with core levels and field gradients, in VASP, 2 runs (180 atoms): 505 to 735 s each on 16 vCPUs (AMD EPYC, Intel Xeon).", "LAK ground state, with core levels and field gradients, in VASP (180 atoms): 678 s on 16 vCPUs (Intel Xeon).", "HSE06 ground state, with core levels and field gradients, in VASP (180 atoms): 3,005 s on 16 vCPUs (Intel Xeon)."]}